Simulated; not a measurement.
{"formula": "KPdPSe4", "space_group": "I4/mcm", "property": "electric field gradients and quadrupole couplings", "method": {"name": "r²SCAN+rVV10", "program": "dft", "known_error": "In our tests on 74 crystals, 83 quadrupole couplings of various elements lay typically 10% from the measured ones, and within 25% four times in five, though small ones can be far off."}, "notes": ["The gradients are for atoms at rest. Vzz is the tensor's principal value of largest size. A coupling is the size of eQVzz/h, for the isotope's tabulated quadrupole moment Q (Stone, IAEA, INDC(NDS)-0833, 2021).", "The remaining notes are on the crystal's structure and ground state.", "The gap in r²SCAN+rVV10 is typically 20 to 30% too narrow, by our tests."], "caution": "Some of these results are doubtful; see the notes after them.", "structure": {"cell": {"a": 7.98, "c": 13.024}, "sites": [["K", "4a", 0, 0, 0.25], ["Pd", "4d", 0, 0.5, 0], ["P", "4b", 0, 0.5, 0.25], ["Se", "16l", 0.1477, 0.6477, 0.1376]], "relaxed_in": "r²SCAN+rVV10", "starting_structure": "a calculated one from the Open Quantum Materials Database"}, "values": {"sites": {"K": {"Vzz_1e21_V_per_m2": 0.83, "asymmetry": 0.0, "Vzz_axis": "along c", "isotope": "39K", "quadrupole_coupling_size_MHz": 1.2, "highest_NQR_line_MHz": 0.602}, "Pd": {"Vzz_1e21_V_per_m2": null}, "P": {"Vzz_1e21_V_per_m2": -1.14, "asymmetry": 0.0}, "Se": {"Vzz_1e21_V_per_m2": 39.5, "asymmetry": 0.82}}}, "ground_state": {"method": "r²SCAN+rVV10", "program": "dft", "energy_above_hull_meV_per_atom": 14, "magnetic_order": "none"}, "notes_on_the_results": {"notes": ["In 10²¹ V/m², Vzz comes out as −12.5 (asymmetry 0.13) at Pd. That isn't given as a value, since it's what is left of large parts that cancel, on which our codes have disagreed.", "Where the asymmetry is near 1, Vzz's sign and axis say little."]}, "run_times": {"this_property": ["r²SCAN+rVV10 single point with electric field gradients (14 atoms, 5×5×5 k-mesh): 41 s on 4 vCPUs (Intel Xeon)."]}}